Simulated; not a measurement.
{"formula": "La2CoTiO6", "space_group": "P2_1/c", "property": "altermagnetism and spin splitting", "method": {"name": "r²SCAN+U (U = 2.3 eV on Co and 1.4 eV on Ti)", "program": "dft", "known_error": "Its classing of a given order agreed with a second analysis for all 137 antiferromagnets in our tests, so it is as sure as the calculated order and structure."}, "notes": ["The remaining notes are on the crystal's structure and ground state.", "In our tests on oxides, the gap in r²SCAN with a U missed measured ones by 0.5 eV on average, and was about as often too wide as too narrow.", "r²SCAN+U can choose the wrong magnetic order, or give one to a crystal that really has none."], "caution": "The crystal's structure or ground state is in some doubt; see the notes after the results.", "structure": {"cell": {"a": 5.561, "b": 5.64, "c": 9.643, "beta": 125.1}, "sites": [["La", "4e", 0.2579, 0.0412, 0.7495], ["Co", "2a", 0, 0, 0], ["Ti", "2d", 0.5, 0, 0.5], ["O", "4e", 0.177, 0.0213, 0.2587], ["O", "4e", 0.2615, 0.7026, 0.0419], ["O", "4e", 0.3445, 0.2192, 0.0452]], "relaxed_in": "r²SCAN+U (U = 2.3 eV on Co and 1.4 eV on Ti)", "starting_structure": "a calculated one from the Open Quantum Materials Database"}, "values": {"is_altermagnet": false, "largest_spin_moment_within_a_sphere_μB": 2.61, "best_other_order_less_best_altermagnet_meV_per_magnetic_atom": -4.3}, "measured": ["Measured: ordered moment 2.88 μB (for Co, 1.5 K, neutron powder diffraction)."], "ground_state": {"method": "r²SCAN+U", "program": "dft", "energy_above_hull_meV_per_atom": 0, "magnetic_order": "antiferromagnetic"}, "notes_on_the_results": {"notes": ["In the calculated order, spins are opposed in all of the Co–Co pairs at 5.56 Å and in half at 5.59 Å. The real crystal's pattern can be another.", "It isn't an altermagnet, since a translation takes one spin's atoms to the other's, which makes the two spins' bands the same at every k-point. Of the orders that were searched, the best altermagnet lies 4.3 meV per Co higher. That compares the best order of each sort on the structure and k-points of the search's rougher runs, and so leaves out what each gains by relaxing.", "The remaining notes are on the crystal's structure and ground state.", "Learned potentials relaxed some other structures of this formula and put them higher, and DFT didn't calculate them, so one may still be lower."]}}